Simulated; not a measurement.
{"title": "Bi dissolved in IrO₂", "series": ["Bi in conducting borides, oxides and phosphides, on a metal's site", "Bi in conducting borides, oxides and phosphides, on a non-metal's site", "Guests in IrO₂, on the Ir site", "Guests in IrO₂, on the O site"], "method": "Plane-wave PAW DFT in our DFT code, in a neutral periodic cell of the ideal crystal, of fixed size, at 0 K, with no zero-point energy or spin–orbit coupling. The learned potentials PET-MAD-S 1.6 and PET-OMat-S 1.0 proposed starting structures, and give none of the values. r²SCAN relaxed them with quicker settings: a 2×2×2 k-mesh, a smearing of 0.2 eV, coarser grids, larger cores for a host's late metals, and plane waves that fade out around 390 eV. r²SCAN's energies are single points at those structures, on a 5×5×5 mesh (interpolated from a coarser one) with that cutoff at 570 eV and a search for lower electronic and magnetic states, and are extrapolated from a smearing of 0.1 eV to none. PBEsol, RPBE and optB86b-vdW gave single points on the coarse mesh, with spin only where r²SCAN has moments and with those structures stretched to each one's own lattice, and take r²SCAN's correction for the mesh.", "definitions": "A solution energy is that of putting one guest atom in the crystal, and is positive where that costs energy. The guest comes from rhombohedral Bi. A removed host atom goes to a reservoir at either of two limits. Each is where the host meets that pure element (face-centred cubic Ir; O₂ gas) or, if that comes first, where the other element's vacancies cost nothing. Each method has its own limits, which are named as in r²SCAN. These are outer bounds, which ignore antisites, the host's other compounds and any that the guest would form. A relaxation volume is by how much the defect would swell the crystal at a fixed shape (which the bulk modulus also assumes), from the cell's pressure. The strain energy is roughly what that swelling would take off the solution energy, and hasn't been taken off. A route's highest saddle includes the making of any vacancy, and so is its activation energy in equilibrium, along its easiest direction. Routes and sites that aren't listed aren't compared, and may be lower.", "known_errors": "These solution energies haven't been checked against measurements. In compounds, activation energies were on average 51% off the measured ones, and 9 of 10 were too high. That misses our mark for the values. In tests, a final mesh 1.6 times as dense moved 9 solution energies by 0.03 eV on average (0.9% of their size, and 0.06 eV at most). Cells of twice the size moved 15 solution energies by 0.05 eV on average (1.4% of their size, and 0.19 eV at most). VASP in our DFT code's place moved 9 solution energies by 0.01 eV on average (0.3% of their size, and 0.03 eV at most).", "doubts": ["Some of these results are doubtful; see the notes after them."], "host": {"name": "IrO₂", "structure": "rutile", "space_group": "P4_2/mnm (136)", "r²SCAN lattice constants, Å": [4.488, 4.488, 3.161], "r²SCAN bulk modulus, GPa": 305, "supercell": "144 sites, at least 12.69 Å from their images", "formation energy, eV per atom": {"r²SCAN": -0.95, "PBEsol": -0.88, "RPBE": -0.61, "optB86b-vdW": -0.95}, "r²SCAN mean Bader charges, e": {"Ir": 1.86, "O": -0.93}, "r²SCAN chemical potentials, in eV from the pure elements'": {"Ir-rich": {"Ir": 0.0, "O": -1.43}, "O-rich": {"Ir": -2.86, "O": 0.0}}}, "sites": {"on the Ir site": {"solution energy, eV": {"against pure Ir": {"r²SCAN": 0.95, "PBEsol": 0.82, "RPBE": 0.63, "optB86b-vdW": 0.78}, "Ir-rich": {"r²SCAN": 0.95, "PBEsol": 0.82, "RPBE": 0.63, "optB86b-vdW": 0.78}, "O-rich": {"r²SCAN": -1.91, "PBEsol": -1.84, "RPBE": -1.2, "optB86b-vdW": -2.06}}, "agreement": "r²SCAN, PBEsol, RPBE and optB86b-vdW put its value against pure Ir from 0.63 to 0.95 eV, a spread of 34% of r²SCAN's value.", "in r²SCAN": {"guest's nearest atoms' distances, Å": {"O": [2.08, 2.08, 2.14, 2.14, 2.14, 2.14]}, "guest's Bader charge, e": 2.46, "guest's Bader volume, Å³": 13.1, "guest's moment, μB": 0.0, "relaxation volume, Å³": 10.4, "those distances in the perfect crystal, Å": {"O": [1.96, 1.96, 1.99, 1.99, 1.99, 1.99]}, "guest's distance from the site, Å": 0.0, "largest move of a host atom, Å": 0.15, "strain energy of the fixed cell, eV": 0.07, "atoms around the guest (x y z from it, Å)": "O -1.47 -1.47 0.00; O 1.47 1.47 0.00; O 0.90 -0.90 1.72; O -0.90 0.90 1.72; O 0.90 -0.90 -1.72; O -0.90 0.90 -1.72; Ir 0.00 0.00 -3.22; Ir 0.00 0.00 3.22; O 3.09 -1.38 0.00; O -3.09 1.38 0.00; O 1.38 -3.09 0.00; O -1.38 3.09 0.00"}}, "on the O site": {"solution energy, eV": {"against pure O": {"r²SCAN": 9.04, "PBEsol": 8.78, "RPBE": 7.99, "optB86b-vdW": 8.66}, "Ir-rich": {"r²SCAN": 7.61, "PBEsol": 7.45, "RPBE": 7.07, "optB86b-vdW": 7.25}, "O-rich": {"r²SCAN": 9.04, "PBEsol": 8.78, "RPBE": 7.99, "optB86b-vdW": 8.66}}, "agreement": "r²SCAN, PBEsol, RPBE and optB86b-vdW put its value against pure O from 7.99 to 9.04 eV, a spread of 12% of r²SCAN's value.", "in r²SCAN": {"guest's nearest atoms' distances, Å": {"O": [2.39, 2.45, 2.45, 2.47, 2.48], "Ir": [2.49, 2.6, 2.65, 2.65, 2.97, 2.97]}, "guest's Bader charge, e": 1.41, "guest's Bader volume, Å³": 15.3, "guest's moment, μB": 0.0, "relaxation volume, Å³": 17.3, "those distances in the perfect crystal, Å": {"Ir": [1.96, 1.99, 1.99], "O": [2.43]}, "guest's distance from the site, Å": 1.38, "largest move of a host atom, Å": 0.52, "strain energy of the fixed cell, eV": 0.19, "atoms around the guest (x y z from it, Å)": "O 1.39 -1.94 0.00; O -1.42 -1.18 1.61; O -1.42 -1.17 -1.62; O 1.72 0.79 1.60; O 1.72 0.78 -1.60; Ir -2.47 -0.26 0.00; Ir 2.60 -0.20 0.00; Ir 0.17 2.15 1.53; Ir 0.17 2.15 -1.53; Ir 0.19 -2.50 1.59; Ir 0.19 -2.50 -1.59; O 1.03 3.02 0.00; O -0.67 -3.35 0.00; O -0.71 1.20 3.12; O -0.71 1.20 -3.12; O -3.03 0.69 1.59; O -3.03 0.69 -1.60"}}}, "compared": {"Ir-rich": {"lowest of these sites": {"r²SCAN": "Ir site", "PBEsol": "Ir site", "RPBE": "Ir site", "optB86b-vdW": "Ir site"}, "each route's highest saddle over the guest on its lowest site, eV": {"by Ir vacancies": {"r²SCAN": 8.06, "PBEsol": 7.01, "RPBE": 5.85, "optB86b-vdW": 6.93}}}, "O-rich": {"lowest of these sites": {"r²SCAN": "Ir site", "PBEsol": "Ir site", "RPBE": "Ir site", "optB86b-vdW": "Ir site"}, "each route's highest saddle over the guest on its lowest site, or in a pair with a vacancy where that lies lower, eV": {"by Ir vacancies": {"r²SCAN": 5.2, "PBEsol": 4.64, "RPBE": 4.06, "optB86b-vdW": 4.48}}, "such a pair's depth under the lowest site, with its vacancy paid for and with no clusters, eV": {"on Ir sites": {"r²SCAN": -0.46, "PBEsol": 0.29, "RPBE": 0.03, "optB86b-vdW": 0.38}}}}, "notes_on_the_results": {"doubts": ["The route by Ir vacancies has doubts, which its own record lists."]}, "run_times": ["r²SCAN relaxation of the perfect supercell, in our DFT code (144 atoms): 59 s on 16 vCPUs (AMD EPYC).", "r²SCAN single points at the full cutoff, on the fine mesh with a search for lower electronic states, and on the coarse mesh, in our DFT code (144 atoms): 539 s on 32 vCPUs (AMD EPYC).", "single points in PBEsol, RPBE, optB86b-vdW, in our DFT code (144 atoms): 159 s on 8 vCPUs (AMD EPYC).", "relaxations of a reference crystal or molecule in each functional, in our DFT code, 8 runs (1 to 6 atoms): 8 to 101 s each on 8 vCPUs (AMD EPYC, AMD EPYC 9755).", "a search for single sites' forms with the learned potential PET-MAD-S 1.6, which only proposes structures, 2 runs (144 atoms): 134 to 146 s each on 4 vCPUs (Intel Xeon).", "r²SCAN relaxations of one site, in our DFT code, 2 runs (144 atoms): 89 to 208 s each on 8 vCPUs (AMD EPYC 9755).", "r²SCAN single points at the full cutoff, on the fine mesh with a search for lower electronic states, and on the coarse mesh, in our DFT code, 2 runs (144 atoms): 49 to 66 s each on one H100.", "single points in PBEsol, RPBE, optB86b-vdW, in our DFT code, 2 runs (144 atoms): 13 to 20 s each on one H100."]}